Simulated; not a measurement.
{"formula": "CrGeRuO6", "space_group": "P4_2nm", "property": "orbital make-up of the electronic states", "method": {"name": "r²SCAN+U (U = 1 eV on Cr), with Löwdin's projections of the states", "program": "our DFT code", "known_error": "In our tests on eleven compounds of Cr to Ni, VASP's U, which acts on other orbitals than our DFT code's, gave the d states 1 to 9 points more of the valence edge, in one made the lowest empty state another band's, and moved the d states' centre up by up to 0.4 eV and the anion's p down by up to 0.6 in the five where those were compared, while another choice of orbitals often changes a share by 10 to 60% of itself."}, "notes": ["Our DFT code projects the states on free atoms' orbitals, made orthogonal by Löwdin's method, and our own script averages over energy, so counts and shares are approximate.", "A shell's centre is the mean energy of the middle 80% of its filled states, over all its element's atoms, and its marks are the means around their 10% and 90% points. Its count includes its share of the bonds, so a formally empty shell has one too.", "What a shell has below the lowest energy that is counted, as in the 2s bands of N, O and F, is left out, so its count can be short.", "Energies are from the valence-band top, and states are counted down to −12 eV, or −17 for Ge 4s. A shell may have gaps between its marks, so its centre is a mean and needn't be a level. Weight in a distant band can pull a mark far out, and the centre too.", "The U lowers the filled states of the shell that it acts on and raises the empty ones, so these figures depend on its size.", "The shares of the highest filled and the lowest empty state are means over any states that are degenerate with them. Those within 0.3 eV can differ, since a flatter band nearby can outweigh that state.", "The rest of the states lies in shells that aren't named, such as most elements' outer s, or in no orbital, as between the atoms. Most metals' empty p shells aren't projected on, so their neighbours' counts and shares take in part of that weight.", "The remaining notes are on the crystal's structure and ground state.", "r²SCAN+U can choose the wrong magnetic order, or give one to a crystal that really has none."], "caution": "The crystal's structure or ground state is in some doubt; see the notes after the results.", "structure": {"cell": {"a": 4.512, "c": 8.808}, "sites": [["Cr", "2a", 0, 0, 0], ["Ge", "2a", 0, 0, 0.3326], ["Ru", "2a", 0, 0, 0.6699], ["O", "4c", 0.191, 0.191, 0.4967], ["O", "4c", 0.1914, 0.1914, 0.1714], ["O", "4c", 0.203, 0.203, 0.833]], "relaxed_in": "r²SCAN+U (U = 1 eV on Cr)", "starting_structure": "a calculated one from the Alexandria database"}, "values": {"filled_shells": {"Cr 3d": {"electrons_per_atom": 4.0, "centre_eV": -2.61, "lower_mark_eV": -5.9, "upper_mark_eV": -0.4}, "Ge 4s": {"electrons_per_atom": 0.6, "centre_eV": -8.6, "lower_mark_eV": -9.3, "upper_mark_eV": -4.0}, "Ge 4p": {"electrons_per_atom": 0.9, "centre_eV": -5.91, "lower_mark_eV": -7.5, "upper_mark_eV": -2.8}, "Ru 4d": {"electrons_per_atom": 5.6, "centre_eV": -4.39, "lower_mark_eV": -7.3, "upper_mark_eV": -0.8}, "O 2p": {"electrons_per_atom": 4.9, "centre_eV": -3.89, "lower_mark_eV": -7.1, "upper_mark_eV": -1.3}}, "shares_within_0.3_eV_of_the_valence_band_top_percent": {"O 2p": 51, "Cr 3d": 36, "Ru 4d": 10, "the rest": 2}, "shares_within_0.3_eV_of_the_conduction_band_bottom_percent": {"Ru 4d": 67, "O 2p": 20, "Cr 3d": 9, "Ge 4s": 2, "Ge 4p": 1, "the rest": 2}, "shares_of_the_highest_filled_state_percent": {"O 2p": 53, "Cr 3d": 42, "Ru 4d": 3, "the rest": 1}, "shares_of_the_lowest_empty_state_percent": {"Ru 4d": 68, "O 2p": 18, "Cr 3d": 9, "Ge 4s": 4, "the rest": 1}}, "ground_state": {"method": "r²SCAN+U", "program": "our DFT code", "energy_above_hull_meV_per_atom": 15, "magnetic_order": "ferrimagnetic"}, "notes_on_the_results": {"notes": ["The remaining notes are on the crystal's structure and ground state.", "The electrons with a U may settle in several states, and this is the lowest that a search found in this cell.", "The crystal has moments on Ru, which has no U, and in our tests on such compounds so narrow a gap in r²SCAN+U was typically a seventh of HSE06's.", "The ground state leaves out spin–orbit coupling, which is strong on Ru, and can change or remove the moments, and with them the order and any gap."]}, "run_times": {"this_property": ["Our DFT code, r²SCAN+U single point with density of states (18 atoms, 196 k-points, 1,008-point k-mesh for the density of states, spin-polarised): 88 s on 16 vCPUs (Intel Xeon)."]}}